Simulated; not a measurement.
{"material": "amorphous SiO₂/largely crystalline HfO₂ with an oxide layer of 50% Be and 50% Ce", "family": "dipole layers between amorphous silica and largely crystalline hafnia", "design": {"dopant": "Be", "codopant": "Ce", "share": 50}, "added_cations_1e14_per_cm2": {"Be": 3.63, "Ce": 3.63}, "method": "Learned potentials made this structure. NEP89 quenched the two films, and PET-MAD relaxed them, and then, with every mass set to 25 u, melted the middle of the stack at 5000 K, held it at 3200 K for 4.5 ps, cooled it to 1400 K in 9 ps and then to 100 K, and relaxed it. r²SCAN at 500 eV (PAW, Γ point, dipole correction) then relaxed it for up to 12 steps, towards 0.12 eV/Å. Atoms tagged 0 stayed where the potentials put them, and those tagged 2 moved as one body. The undoped stacks' and crystalline oxides' values were calculated beforehand in the DFT code, with the same PAW files. A threshold shift is the vacuum step of a blank, which is the same stack with a layer of HfO₂, less this stack's.", "check_against_measurements": "This method missed its check: for six elements, differences between mean shifts were 0.32 V off, where 0.25 was allowed and predicting no change gives 0.44. That supports a large change's direction, and not its size. The other quantities are unchecked. No measured shift was compared for Be. No measured shift was compared for Ce.", "limits": "There is no silicon channel, gate metal or fixed charge, and the layer was put at the interface by hand. The potentials have no explicit long-range electrostatics. PET-MAD's energies favour large dipoles more than r²SCAN's do, so it probably exaggerates differences between layers. The slab's free faces can set its gap. The melt's height is fixed by an assumed volume for each oxide, which the added thickness mostly repeats.", "note": "This is one small glass. Its step scatters from glass to glass by 0.6 to 1.2 V, depending on the layer, so only the mean of many is a prediction. A state's shares are as the DFT code divides it among the atoms, and another division would give other shares.", "zero_of_the_shifts": "The blank only adds HfO₂ to HfO₂, which should shift nothing, yet its vacuum step lies 0.26 ± 0.05 V from that of the stack with no layer, for an unknown cause. So the zero of these shifts is unsure by about that much, and those from the blank were mostly more negative than the measured ones.", "threshold_shift_of_all_cells_V": {"mean": -0.338, "standard_error": 0.061, "cells": 125, "mean_from_the_stack_with_no_layer": -0.088}, "r2SCAN": {"vacuum_step_hafnia_less_silica_eV": -1.002, "slab_gap_eV": 1.406, "highest_filled_state_shares": {"Si": 0.0, "O": 0.92, "Hf": 0.04, "Ce": 0.02, "Be": 0.02}, "lowest_empty_state_shares": {"Si": 0.0, "O": 0.04, "Hf": 0.0, "Ce": 0.96, "Be": 0.0}, "threshold_shift_V": -0.238, "largest_force_left_eV_per_angstrom": 0.074, "dopants": {"Be": {"effective_coordination_number": 3.14, "oxygen_bond_angstrom": 1.584, "share_of_its_oxygens_on_Si": 0.58, "share_of_its_oxygens_on_Hf": 0.42}, "Ce": {"effective_coordination_number": 4.74, "oxygen_bond_angstrom": 2.234, "share_of_its_oxygens_on_Si": 0.47, "share_of_its_oxygens_on_Hf": 0.53}}, "Si_O_Si_bridges": 38, "oxygens_on_one_Si": 20, "O_O_bonds": 0}, "structure_from_the_learned_potentials": {"cell_angstrom": [10.5, 10.5, 29.0], "elements": "Si Si O O O O Si Si O Si Si Si O O Si O O O O O Si Si Si O Si Si O O Si Si O Si O O O O O Si Si O O O O O O O O O O O Si O Si O O O Si O O O Si O O O O O O O O Si Si O O O O O Hf Hf Hf O O O Hf O O O O O Hf O Hf O Hf O O O O Hf O O Hf O Hf Hf Hf O O Hf Hf O Hf O O O O O Hf O O O O O Hf Hf Hf O Hf O Hf O O O O O O Hf O O O O O Hf O Hf O O O O O O O Ce Be Ce Be O Be O O O Ce O Be Ce", "tags": "11101110100010000010101010011111000100001110011001001010010111100110010111211111121212222121212112221222111211222212111221212112221111222222112111111111111111111111", "positions_angstrom": [[8.916, 10.468, 15.984], [8.162, 1.025, 9.458], [2.0, 5.758, 9.855], [2.651, 1.291, 7.484], [6.4, 9.154, 12.728], [8.148, 1.18, 12.701], [3.403, 8.619, 12.96], [8.625, 1.405, 6.375], [0.114, 10.41, 12.843], [2.862, 2.906, 7.415], [1.826, 6.92, 8.768], [10.411, 3.842, 6.325], [6.95, 6.636, 12.77], [6.499, 3.457, 7.648], [7.624, 4.631, 7.692], [4.256, 3.054, 6.494], [7.015, 5.874, 6.868], [8.949, 10.359, 5.952], [3.209, 8.802, 15.988], [7.37, 8.236, 5.827], [9.617, 0.918, 12.084], [3.783, 0.12, 7.522], [2.76, 4.384, 10.23], [3.461, 9.398, 6.491], [7.4, 8.033, 12.087], [7.291, 8.768, 9.033], [8.755, 1.414, 8.018], [6.159, 6.088, 19.566], [0.156, 3.724, 11.567], [8.011, 3.784, 10.363], [10.487, 2.301, 12.4], [7.059, 5.037, 13.09], [2.096, 7.242, 5.622], [6.136, 8.044, 8.143], [7.091, 1.838, 5.889], [10.371, 5.034, 12.383], [9.135, 4.276, 7.238], [0.604, 6.722, 6.109], [6.324, 7.329, 6.679], [3.176, 3.6, 8.873], [6.26, 1.426, 14.234], [9.838, 6.75, 14.579], [7.343, 2.301, 10.062], [7.843, 4.937, 9.256], [9.776, 2.42, 5.743], [7.336, 8.018, 10.451], [1.664, 8.387, 9.516], [1.421, 3.504, 6.908], [3.222, 7.095, 7.945], [9.608, 3.526, 10.352], [3.409, 7.758, 6.466], [8.639, 8.682, 8.074], [7.205, 2.514, 18.618], [4.869, 7.239, 5.958], [3.531, 8.469, 11.34], [10.0, 7.893, 5.844], [8.78, 8.806, 6.425], [2.251, 0.211, 11.076], [7.026, 10.352, 9.281], [7.314, 4.246, 11.693], [4.178, 4.034, 12.774], [1.895, 8.279, 13.603], [1.674, 3.48, 11.031], [5.224, 0.85, 7.298], [3.758, 9.966, 8.983], [0.462, 4.458, 14.848], [3.991, 4.646, 11.247], [0.204, 5.249, 5.488], [0.657, 6.54, 7.726], [2.752, 9.439, 10.212], [5.748, 2.313, 6.776], [9.341, 0.599, 10.498], [2.251, 1.775, 15.088], [3.842, 0.668, 17.508], [7.906, 2.482, 23.506], [9.158, 0.19, 17.594], [4.724, 7.797, 19.435], [10.118, 4.229, 19.267], [9.959, 7.654, 19.38], [10.063, 9.484, 15.425], [6.198, 9.535, 19.897], [2.656, 5.987, 23.5], [7.49, 9.534, 18.262], [10.348, 2.485, 23.449], [2.899, 4.322, 13.683], [7.908, 5.981, 23.501], [2.65, 9.486, 23.504], [10.302, 7.738, 21.492], [9.053, 7.734, 23.079], [8.937, 9.496, 19.727], [6.466, 9.482, 21.979], [8.906, 5.864, 19.643], [9.054, 0.731, 23.081], [9.068, 4.911, 17.323], [7.579, 4.228, 21.689], [4.152, 7.548, 13.954], [7.481, 9.616, 16.082], [3.8, 0.733, 23.079], [5.052, 0.732, 21.494], [7.581, 0.73, 21.693], [2.296, 5.905, 18.252], [5.053, 7.731, 21.492], [3.8, 7.735, 23.076], [3.802, 4.234, 23.081], [10.366, 8.517, 13.76], [6.625, 1.064, 18.102], [3.75, 2.489, 19.361], [1.217, 5.987, 21.973], [2.574, 9.586, 17.744], [3.646, 4.421, 17.647], [6.466, 5.981, 21.978], [7.58, 7.733, 21.691], [5.052, 4.232, 21.496], [10.304, 0.733, 21.493], [8.393, 7.719, 17.976], [10.349, 5.986, 23.446], [10.476, 5.83, 16.198], [3.83, 10.166, 13.326], [0.747, 2.462, 19.786], [2.33, 7.737, 21.685], [2.331, 0.736, 21.687], [0.968, 9.395, 19.641], [6.465, 2.479, 21.979], [4.817, 4.251, 19.334], [1.214, 9.486, 21.974], [6.228, 2.533, 19.952], [4.849, 0.777, 19.339], [10.344, 9.486, 23.448], [1.217, 2.485, 21.976], [2.655, 2.486, 23.505], [0.972, 5.899, 19.854], [8.797, 1.368, 15.267], [5.708, 8.452, 17.753], [6.557, 3.896, 17.999], [5.091, 9.482, 23.446], [9.053, 4.23, 23.076], [5.097, 2.482, 23.453], [5.099, 5.986, 23.452], [7.902, 9.482, 23.512], [2.331, 4.235, 21.689], [0.997, 4.322, 17.706], [7.452, 5.91, 17.922], [10.303, 4.231, 21.491], [10.332, 0.586, 19.282], [5.547, 4.546, 13.471], [1.23, 0.676, 17.742], [0.571, 7.169, 17.693], [4.184, 2.388, 12.513], [8.912, 8.39, 12.463], [2.106, 6.215, 15.658], [3.152, 7.67, 18.189], [2.179, 1.321, 13.122], [2.739, 7.596, 15.072], [5.783, 0.742, 12.498], [9.766, 5.053, 13.817], [3.683, 9.642, 19.527], [7.813, 1.601, 14.187], [3.685, 5.881, 19.771], [8.768, 2.571, 18.991], [8.246, 4.643, 14.071], [2.463, 2.454, 17.287], [6.469, 6.463, 16.219], [1.922, 4.975, 14.613], [5.662, 8.192, 15.538]]}, "structure_after_r2SCAN": {"cell_angstrom": [10.5, 10.5, 29.0], "elements": "Si Si O O O O Si Si O Si Si Si O O Si O O O O O Si Si Si O Si Si O O Si Si O Si O O O O O Si Si O O O O O O O O O O O Si O Si O O O Si O O O Si O O O O O O O O Si Si O O O O O Hf Hf Hf O O O Hf O O O O O Hf O Hf O Hf O O O O Hf O O Hf O Hf Hf Hf O O Hf Hf O Hf O O O O O Hf O O O O O Hf Hf Hf O Hf O Hf O O O O O O Hf O O O O O Hf O Hf O O O O O O O Ce Be Ce Be O Be O O O Ce O Be Ce", "tags": "11101110100010000010101010011111000100001110011001001010010111100110010111211111121212222121212112221222111211222212111221212112221111222222112111111111111111111111", "positions_angstrom": [[9.0, 10.26, 15.832], [8.171, 1.009, 9.447], [2.017, 5.761, 9.862], [2.651, 1.291, 7.484], [6.463, 9.008, 12.834], [8.18, 1.065, 12.667], [3.465, 8.507, 12.848], [8.625, 1.405, 6.375], [0.161, 10.323, 12.772], [2.862, 2.906, 7.415], [1.826, 6.92, 8.768], [10.411, 3.842, 6.325], [7.002, 6.536, 12.774], [6.499, 3.457, 7.648], [7.624, 4.631, 7.692], [4.256, 3.054, 6.494], [7.015, 5.874, 6.868], [8.949, 10.359, 5.952], [3.281, 8.53, 15.813], [7.37, 8.236, 5.827], [9.651, 0.833, 12.039], [3.783, 0.12, 7.522], [2.775, 4.381, 10.221], [3.461, 9.398, 6.491], [7.435, 7.935, 12.076], [7.291, 8.768, 9.033], [8.755, 1.414, 8.018], [6.271, 5.738, 19.329], [0.164, 3.643, 11.469], [8.039, 3.747, 10.319], [10.507, 2.226, 12.316], [7.11, 4.927, 13.074], [2.096, 7.242, 5.622], [6.136, 8.044, 8.143], [7.091, 1.838, 5.889], [10.344, 4.976, 12.234], [9.135, 4.276, 7.238], [0.604, 6.722, 6.109], [6.324, 7.329, 6.679], [3.176, 3.6, 8.873], [6.291, 1.355, 14.205], [9.938, 6.607, 14.459], [7.345, 2.277, 10.039], [7.843, 4.937, 9.256], [9.776, 2.42, 5.743], [7.279, 8.012, 10.452], [1.645, 8.379, 9.514], [1.421, 3.504, 6.908], [3.222, 7.095, 7.945], [9.629, 3.438, 10.244], [3.409, 7.758, 6.466], [8.639, 8.682, 8.074], [7.31, 2.169, 18.396], [4.869, 7.239, 5.958], [3.625, 8.432, 11.227], [10.0, 7.893, 5.844], [8.78, 8.806, 6.425], [2.257, 0.153, 11.05], [7.026, 10.352, 9.281], [7.361, 4.176, 11.666], [4.262, 3.888, 12.684], [1.955, 8.123, 13.406], [1.702, 3.435, 10.991], [5.224, 0.85, 7.298], [3.758, 9.966, 8.983], [0.509, 4.272, 14.639], [4.032, 4.604, 11.216], [0.204, 5.249, 5.488], [0.657, 6.54, 7.726], [2.771, 9.4, 10.175], [5.748, 2.313, 6.776], [9.352, 0.535, 10.457], [2.315, 1.583, 15.028], [3.92, 0.313, 17.345], [8.016, 2.124, 23.292], [9.243, -0.109, 17.442], [4.859, 7.446, 19.225], [10.22, 3.898, 19.052], [10.072, 7.31, 19.185], [10.186, 9.334, 15.258], [6.314, 9.175, 19.677], [2.766, 5.628, 23.286], [7.619, 9.176, 18.07], [10.458, 2.127, 23.235], [2.945, 4.011, 13.577], [8.018, 5.622, 23.287], [2.76, 9.128, 23.29], [10.412, 7.379, 21.278], [9.163, 7.376, 22.865], [9.049, 9.133, 19.536], [6.576, 9.124, 21.765], [9.001, 5.522, 19.432], [9.164, 0.373, 22.867], [9.185, 4.599, 17.115], [7.689, 3.87, 21.476], [4.206, 7.366, 13.764], [7.603, 9.351, 15.87], [3.91, 0.375, 22.865], [5.162, 0.374, 21.28], [7.691, 0.371, 21.479], [2.434, 5.574, 18.076], [5.162, 7.373, 21.278], [3.91, 7.377, 22.862], [3.912, 3.876, 22.867], [10.458, 8.364, 13.605], [6.73, 0.714, 17.893], [3.863, 2.144, 19.171], [1.326, 5.629, 21.759], [2.656, 9.225, 17.597], [3.762, 4.082, 17.462], [6.576, 5.623, 21.764], [7.69, 7.375, 21.477], [5.162, 3.874, 21.282], [10.413, 0.375, 21.279], [8.535, 7.375, 17.734], [10.459, 5.628, 23.232], [10.574, 5.603, 16.042], [3.87, 10.052, 13.247], [0.874, 2.124, 19.541], [2.44, 7.379, 21.471], [2.441, 0.378, 21.474], [1.086, 9.042, 19.444], [6.575, 2.121, 21.765], [4.942, 3.908, 19.13], [1.324, 9.128, 21.76], [6.336, 2.187, 19.731], [4.962, 0.413, 19.131], [10.454, 9.128, 23.234], [1.327, 2.127, 21.762], [2.765, 2.128, 23.291], [1.076, 5.557, 19.645], [8.844, 1.203, 15.209], [5.853, 8.109, 17.529], [6.677, 3.556, 17.78], [5.201, 9.124, 23.233], [9.163, 3.872, 22.862], [5.207, 2.124, 23.239], [5.209, 5.628, 23.238], [8.011, 9.124, 23.298], [2.441, 3.877, 21.476], [1.108, 4.029, 17.494], [7.559, 5.578, 17.696], [10.413, 3.873, 21.277], [10.441, 0.246, 19.092], [5.591, 4.427, 13.432], [1.319, 0.312, 17.561], [0.734, 6.905, 17.521], [4.31, 2.261, 12.353], [8.97, 8.272, 12.351], [2.214, 5.966, 15.458], [3.338, 7.306, 17.947], [2.217, 1.265, 13.028], [2.853, 7.333, 14.901], [5.828, 0.612, 12.472], [9.808, 4.957, 13.685], [3.8, 9.271, 19.349], [7.84, 1.476, 14.149], [3.801, 5.528, 19.593], [8.867, 2.244, 18.796], [8.312, 4.524, 14.025], [2.538, 2.122, 17.201], [6.582, 6.172, 15.981], [1.982, 4.738, 14.468], [5.802, 7.934, 15.322]]}, "run_times": ["melt and quench of 2 cells with the learned potential PET-MAD, 64 runs (164 atoms): 2,115 to 5,025 s each on 4 vCPUs (AMD EPYC, Intel Xeon).", "r²SCAN relaxation, 128 runs (164 atoms): 393 to 2,494 s each on 16 vCPUs (AMD EPYC, Intel Xeon).", "HSE06 single point, 4 runs (164 atoms): 397 to 763 s each on 16 vCPUs (AMD EPYC)."]}